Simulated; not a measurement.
{"formula": "Ti0.256Zr0.744S2", "space_group": "P-3m1", "property": "random alloy", "of": {"alloy": "Ti1-xZrxS2", "x": 0.744}, "method": {"name": "r²SCAN+rVV10 on a special quasirandom cell of 117 atoms, at 0 K and without the entropy of mixing; the gap is HSE06's without spin–orbit coupling, self-consistent on one k-point, plus what a dense mesh adds in the end members, and with degenerate band edges averaged", "program": "The DFT code, and icet 4.0 for the arrangement", "known_error": "In our tests on 150 semiconductors to which it gave 1 to 4 eV, HSE06 missed the measured gap by 0.3 eV on average, and was up to about 1 eV too narrow in ionic ones; in 15 alloys, mostly of tetrahedral semiconductors, its bowing was 0.2 eV off on average."}, "notes": ["A point with no name holds a band edge of an end member, and in the alloy may lie on a valley's slope.", "The distances are means over each shared site's 6 nearest atoms.", "The formation energy is relative to ω-Zr (lower in r²SCAN+rVV10 than its usual form), ω-Ti (lower in r²SCAN+rVV10 than its usual form) and orthorhombic S₈.", "Our list of phases has no other structure of this formula, so none was compared.", "Coordinates of k are in the reciprocal axes of the conventional cell."], "values": {"band_gap_eV": 1.38, "band_gap_with_spin_orbit_eV": null, "gap_type": "indirect", "valence_top_at": "near k = (0.06, 0.03, 0)", "conduction_bottom_at": "L", "least_direct_gap_at_the_points_calculated_eV": 2.35, "gaps_to_the_conduction_edge_at_other_points_eV": {"near k = (0, 0.35, 0.33)": 1.56}, "bowing_at_this_x_eV": 0.35, "end_members_gaps_in_this_structure_eV": {"TiS2": 0.62, "ZrS2": 1.67}, "mixing_energy_meV_per_atom": 14.7, "interaction_parameter_eV_per_shared_site": 0.232, "formation_energy_eV_per_atom": -1.709, "density_g_per_cm3": 3.64, "volume_Å3_per_atom": 21.96, "volume_above_vegards_law_percent": 0.3, "mean_nearest_neighbour_distances_Å": {"Ti–S": 2.45, "Zr–S": 2.56}}, "structure": {"cell": {"a": 3.611, "c": 5.833}, "sites": [[{"Ti": 0.256, "Zr": 0.744}, "1a", 0, 0, 0], ["S", "2d", "1/3", "2/3", 0.2455]], "relaxed_in": "r²SCAN+rVV10", "starting_structure": "one between the relaxed TiS2 and ZrS2, both begun in the structure of TiS2, which is a measured one from the Crystallography Open Database"}, "ground_state": {"method": "r²SCAN+rVV10", "program": "dft", "energy_above_hull_meV_per_atom": 15}, "notes_on_the_results": {"notes": ["The gap with spin–orbit coupling has no value, since an end member's gap in r²SCAN+rVV10 is too narrow for the coupling's change to be told. Taken as it stands, the coupling's change of 0.00 eV would give 1.38 eV.", "The bowing is of the gap from near k = (0.06, 0.03, 0) to L, which is 0.80 eV in TiS2 and 1.67 in ZrS2.", "The structure is the supercell's average, in TiS2's symmetry, and the atoms lie up to 0.16 Å from its sites. A learned potential took the relaxation's first steps, and DFT finished it."]}, "run_times": {"this_property": ["r²SCAN+rVV10 single point, 9 runs: from 3 s (3 atoms, 243 k-points, light settings) to 25 s (6 atoms, 144 k-points, spin-polarised, light settings) on 4 vCPUs (Intel Xeon), summing to 74 s.", "r²SCAN+rVV10 relaxation, 4 runs (3 atoms): from 10 s (847 k-points, 3 steps) to 51 s (375 k-points, 11 steps) on 4 vCPUs, summing to 94 s.", "r²SCAN+rVV10 relaxation (117 atoms, 2×2×2 k-mesh, 7 steps): 39 min on 16 vCPUs (Intel Xeon).", "r²SCAN+rVV10 single point with band energies, 7 runs (3 atoms): from 3 s (450 k-points, bands at 20 k-points) to 6 s (39 k-points, bands at 6 k-points) on 4 vCPUs, summing to 30 s.", "r²SCAN+rVV10 single point with band energies (117 atoms, 1 k-point, bands at 13 k-points): 12 min on 16 vCPUs (Intel Xeon).", "The learned potential PET-MAD, first guess at the structure, which DFT may not use (3 atoms): 11 s on 4 vCPUs (AMD EPYC).", "The learned potential PET-MAD, relaxations of the shaken end members, with the choice of their supercell (117 atoms): 53 s on 4 vCPUs (AMD EPYC).", "HSE06 single point with band energies, 4 runs (3 atoms, bands at 6 k-points): from 19 s to 30 s (both of those: 39 k-points) on 16 vCPUs, summing to 1.7 min.", "icet and the learned potential PET-MAD, search for a special quasirandom structure, and its relaxation to start DFT from (117 atoms): 70 s on 4 vCPUs (AMD EPYC).", "r²SCAN+rVV10+SOC single point with band energies, 2 runs (3 atoms, 39 k-points, bands at 6 k-points): 16 to 17 s each on 4 vCPUs (Intel Xeon).", "HSE06 single point with unfolded bands (117 atoms, 1 k-point, bands at 4 k-points): 24 min on 32 vCPUs (AMD EPYC).", "Together these used 27 vCPU-hours.", "Its runs, timed or not, include those on its pure end members."]}}